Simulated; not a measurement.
{"material": "amorphous SiO₂/largely crystalline HfO₂ with an oxide layer of Bi", "family": "dipole layers between amorphous silica and largely crystalline hafnia", "design": {"dopant": "Bi", "codopant": null, "share": 50}, "added_cations_1e14_per_cm2": {"Bi": 7.26}, "method": "Learned potentials made this structure. NEP89 quenched the two films, and PET-MAD relaxed them, and then, with every mass set to 25 u, melted the middle of the stack at 5000 K, held it at 3200 K for 4.5 ps, cooled it to 1400 K in 9 ps and then to 100 K, and relaxed it. r²SCAN at 500 eV (PAW, Γ point, dipole correction) then relaxed it for up to 12 steps, towards 0.12 eV/Å. Atoms tagged 0 stayed where the potentials put them, and those tagged 2 moved as one body. The undoped stacks' and crystalline oxides' values were calculated beforehand in the DFT code, with the same PAW files. A threshold shift is the vacuum step of a blank, which is the same stack with a layer of HfO₂, less this stack's.", "check_against_measurements": "This method missed its check: for six elements, differences between mean shifts were 0.32 V off, where 0.25 was allowed and predicting no change gives 0.44. That supports a large change's direction, and not its size. The other quantities are unchecked. No measured shift was compared for Bi.", "limits": "There is no silicon channel, gate metal or fixed charge, and the layer was put at the interface by hand. The potentials have no explicit long-range electrostatics. PET-MAD's energies favour large dipoles more than r²SCAN's do, so it probably exaggerates differences between layers. The slab's free faces can set its gap. The melt's height is fixed by an assumed volume for each oxide, which the added thickness mostly repeats.", "note": "This is one small glass. Its step scatters from glass to glass by 0.6 to 1.2 V, depending on the layer, so only the mean of many is a prediction. A state's shares are as the DFT code divides it among the atoms, and another division would give other shares.", "zero_of_the_shifts": "The blank only adds HfO₂ to HfO₂, which should shift nothing, yet its vacuum step lies 0.26 ± 0.05 V from that of the stack with no layer, for an unknown cause. So the zero of these shifts is unsure by about that much, and those from the blank were mostly more negative than the measured ones.", "threshold_shift_of_all_cells_V": {"mean": -0.673, "standard_error": 0.064, "cells": 128, "mean_from_the_stack_with_no_layer": -0.408}, "r2SCAN": {"vacuum_step_hafnia_less_silica_eV": -1.496, "slab_gap_eV": 3.811, "highest_filled_state_shares": {"O": 0.79, "Si": 0.03, "Hf": 0.0, "Bi": 0.18}, "lowest_empty_state_shares": {"O": 0.39, "Si": 0.0, "Hf": 0.59, "Bi": 0.02}, "threshold_shift_V": -0.149, "largest_force_left_eV_per_angstrom": 0.102, "dopants": {"Bi": {"effective_coordination_number": 3.21, "oxygen_bond_angstrom": 2.142, "share_of_its_oxygens_on_Si": 0.68, "share_of_its_oxygens_on_Hf": 0.27}}, "Si_O_Si_bridges": 39, "oxygens_on_one_Si": 17, "O_O_bonds": 0}, "structure_from_the_learned_potentials": {"cell_angstrom": [10.5, 10.5, 30.0], "elements": "O Si Si O O Si Si O O Si O O Si O O O O O Si O O O O O O O O O Si O O Si O O O Si Si O O O Si O O O Si O O Si O O Si Si Si O Si O O O O Si O O Si Si Si O Si Si O O O O O O Hf O Hf Hf O O O O Hf Hf O Hf O O O O O O Hf Hf O O Hf Hf O O Hf O O Hf Hf O O O O Hf Hf O O Hf O O Hf O O O O O Hf O O Hf O Hf O Hf O O O O Hf O O O Hf O O O O Hf Bi O O Bi O O O Bi Bi Bi O O Bi O O O Bi O Bi O", "tags": "01110100000101101000111101010101000000001111011110100011100101011101100111221122212122111222121122112212222111121121112212121211122222121122112111111111111111111111", "positions_angstrom": [[0.079, 10.281, 7.823], [7.661, 0.266, 16.03], [7.666, 5.253, 16.1], [1.056, 3.387, 9.912], [1.404, 2.57, 7.619], [6.633, 3.586, 9.207], [5.028, 10.358, 7.187], [2.867, 2.865, 5.509], [10.083, 4.404, 7.842], [9.795, 4.608, 6.231], [2.537, 8.238, 8.591], [9.02, 2.547, 12.826], [1.362, 2.436, 5.998], [2.205, 0.798, 10.271], [4.417, 1.205, 11.746], [9.0, 10.304, 5.664], [8.373, 7.859, 12.023], [5.268, 10.115, 8.766], [1.043, 3.939, 8.419], [8.203, 4.44, 5.88], [5.572, 7.648, 9.727], [8.633, 10.456, 12.337], [1.108, 2.216, 12.04], [8.833, 9.368, 9.825], [4.459, 1.349, 6.884], [10.33, 0.623, 14.168], [0.972, 0.906, 5.607], [3.913, 9.337, 10.873], [0.024, 10.211, 6.185], [1.257, 4.818, 12.618], [4.045, 9.175, 6.654], [4.868, 2.746, 11.53], [6.815, 3.069, 7.663], [0.403, 8.743, 5.664], [2.076, 5.134, 8.024], [9.358, 0.05, 8.875], [3.682, 5.298, 8.246], [0.218, 3.483, 5.47], [10.279, 6.094, 5.781], [7.656, 1.917, 5.544], [5.468, 6.108, 10.232], [7.725, 6.768, 16.9], [9.638, 0.253, 20.793], [3.504, 3.582, 11.946], [0.621, 7.326, 6.404], [3.942, 5.578, 9.814], [7.835, 1.109, 14.657], [5.338, 9.19, 10.107], [6.56, 9.659, 11.04], [2.228, 7.192, 6.194], [0.942, 1.829, 10.474], [4.264, 2.882, 6.355], [7.805, 0.562, 6.409], [8.265, 0.832, 7.954], [8.955, 1.094, 13.463], [5.317, 2.946, 9.97], [7.928, 3.238, 10.092], [6.435, 10.212, 6.405], [4.238, 3.925, 7.612], [3.2, 0.183, 11.44], [4.31, 6.599, 7.492], [0.8, 7.657, 10.682], [3.308, 7.849, 7.202], [2.033, 3.413, 12.683], [1.14, 7.81, 9.208], [10.108, 1.114, 9.908], [7.058, 3.302, 6.092], [8.113, 9.295, 11.342], [6.426, 5.219, 9.232], [5.545, 3.432, 5.475], [0.199, 7.421, 7.989], [6.848, 1.073, 17.219], [4.444, 7.297, 20.887], [3.262, 3.893, 16.957], [4.188, 3.802, 23.004], [0.306, 3.805, 24.478], [5.828, 9.088, 20.305], [3.082, 7.308, 19.106], [5.604, 5.557, 22.521], [3.074, 5.552, 22.716], [2.748, 0.301, 24.526], [3.086, 6.037, 14.515], [6.852, 2.051, 24.104], [0.456, 5.732, 20.456], [8.325, 5.553, 22.716], [6.853, 9.051, 24.104], [1.654, 0.26, 20.64], [0.308, 7.21, 14.028], [9.555, 1.973, 18.854], [7.997, 7.301, 24.528], [5.557, 3.805, 24.476], [5.601, 2.055, 22.518], [3.419, 3.892, 18.938], [1.603, 9.05, 24.106], [4.56, 3.839, 20.842], [10.079, 3.82, 20.743], [1.602, 5.551, 24.106], [4.189, 7.302, 23.005], [5.921, 7.238, 14.461], [8.31, 5.559, 14.61], [1.602, 2.051, 24.104], [0.307, 0.305, 24.477], [2.273, 2.81, 14.19], [9.44, 3.802, 23.004], [9.439, 7.304, 23.004], [0.306, 7.307, 24.48], [0.352, 2.056, 22.52], [9.653, 8.916, 18.923], [3.555, 0.67, 17.197], [8.318, 7.26, 19.077], [5.763, 5.678, 20.43], [3.075, 9.051, 22.716], [4.532, 5.714, 18.875], [8.694, 3.926, 18.915], [7.998, 0.301, 24.527], [7.305, 5.446, 19.169], [8.505, 0.086, 18.778], [2.153, 2.306, 19.34], [2.747, 7.299, 24.528], [3.074, 2.054, 22.715], [9.001, 10.398, 16.83], [8.324, 9.053, 22.716], [3.11, 0.185, 19.097], [2.748, 3.801, 24.53], [9.803, 5.699, 18.818], [9.438, 0.303, 23.003], [4.431, 0.343, 20.764], [5.853, 2.046, 20.443], [6.948, 0.364, 20.178], [4.188, 0.303, 23.003], [5.556, 0.306, 24.477], [0.354, 5.557, 22.522], [8.325, 2.053, 22.714], [5.556, 7.305, 24.479], [0.54, 9.063, 20.382], [0.353, 9.055, 22.52], [2.03, 5.223, 19.392], [9.616, 7.294, 20.876], [6.853, 5.551, 24.106], [5.603, 9.055, 22.521], [4.399, 8.968, 18.911], [6.958, 7.406, 20.625], [7.998, 3.801, 24.528], [0.431, 1.885, 20.379], [5.163, 5.357, 13.971], [2.623, 6.899, 17.232], [1.683, 7.376, 20.626], [1.882, 5.356, 16.108], [1.912, 9.108, 18.812], [2.421, 10.28, 12.796], [6.097, 3.139, 12.51], [1.863, 6.831, 12.76], [1.813, 0.748, 14.575], [8.726, 7.643, 14.141], [6.809, 9.467, 15.558], [6.113, 4.793, 15.943], [4.962, 2.09, 16.574], [8.45, 4.123, 16.954], [7.35, 3.227, 20.257], [5.786, 5.882, 11.765], [5.82, 7.889, 16.452], [7.122, 8.897, 18.609], [7.971, 4.102, 12.014], [4.951, 2.45, 18.671]]}, "structure_after_r2SCAN": {"cell_angstrom": [10.5, 10.5, 30.0], "elements": "O Si Si O O Si Si O O Si O O Si O O O O O Si O O O O O O O O O Si O O Si O O O Si Si O O O Si O O O Si O O Si O O Si Si Si O Si O O O O Si O O Si Si Si O Si Si O O O O O O Hf O Hf Hf O O O O Hf Hf O Hf O O O O O O Hf Hf O O Hf Hf O O Hf O O Hf Hf O O O O Hf Hf O O Hf O O Hf O O O O O Hf O O Hf O Hf O Hf O O O O Hf O O O Hf O O O O Hf Bi O O Bi O O O Bi Bi Bi O O Bi O O O Bi O Bi O", "tags": "01110100000101101000111101010101000000001111011110100011100101011101100111221122212122111222121122112212222111121121112212121211122222121122112111111111111111111111", "positions_angstrom": [[0.079, 10.281, 7.823], [7.493, 0.57, 15.865], [7.66, 5.571, 16.009], [1.063, 3.386, 9.918], [1.404, 2.57, 7.619], [6.639, 3.597, 9.197], [5.028, 10.358, 7.187], [2.867, 2.865, 5.509], [10.083, 4.404, 7.842], [9.795, 4.608, 6.231], [2.537, 8.238, 8.591], [9.136, 2.502, 12.567], [1.362, 2.436, 5.998], [2.225, 0.776, 10.242], [4.424, 1.174, 11.734], [9.0, 10.304, 5.664], [8.424, 7.834, 11.974], [5.268, 10.115, 8.766], [1.043, 3.939, 8.419], [8.203, 4.44, 5.88], [5.59, 7.646, 9.665], [8.634, 10.404, 12.342], [1.208, 2.173, 12.046], [8.832, 9.356, 9.802], [4.459, 1.349, 6.884], [10.32, 0.65, 14.126], [0.972, 0.906, 5.607], [3.926, 9.299, 10.85], [0.024, 10.211, 6.185], [1.397, 4.688, 12.98], [4.045, 9.175, 6.654], [4.91, 2.711, 11.546], [6.815, 3.069, 7.663], [0.403, 8.743, 5.664], [2.076, 5.134, 8.024], [9.358, 0.05, 8.875], [3.682, 5.298, 8.246], [0.218, 3.483, 5.47], [10.279, 6.094, 5.781], [7.656, 1.917, 5.544], [5.485, 6.115, 10.176], [7.72, 7.112, 16.743], [9.526, 0.617, 20.65], [3.568, 3.564, 11.997], [0.621, 7.326, 6.404], [3.946, 5.579, 9.813], [7.816, 1.351, 14.484], [5.348, 9.175, 10.087], [6.568, 9.624, 11.03], [2.228, 7.192, 6.194], [0.972, 1.819, 10.48], [4.264, 2.882, 6.355], [7.805, 0.562, 6.409], [8.265, 0.832, 7.954], [8.986, 1.133, 13.365], [5.346, 2.942, 9.983], [7.955, 3.302, 10.063], [6.435, 10.212, 6.405], [4.238, 3.925, 7.612], [3.207, 0.144, 11.419], [4.31, 6.599, 7.492], [0.779, 7.598, 10.663], [3.308, 7.849, 7.202], [2.154, 3.271, 12.806], [1.145, 7.788, 9.201], [10.127, 1.103, 9.918], [7.058, 3.302, 6.092], [8.123, 9.274, 11.311], [6.406, 5.221, 9.159], [5.545, 3.432, 5.475], [0.199, 7.421, 7.989], [6.702, 1.431, 17.026], [4.337, 7.677, 20.712], [3.228, 4.247, 16.81], [4.078, 4.174, 22.838], [0.196, 4.176, 24.312], [5.707, 9.451, 20.135], [2.981, 7.703, 18.93], [5.494, 5.928, 22.355], [2.964, 5.923, 22.55], [2.638, 0.672, 24.361], [3.193, 6.383, 14.471], [6.742, 2.422, 23.938], [0.36, 6.109, 20.287], [8.215, 5.924, 22.55], [6.743, 9.422, 23.939], [1.538, 0.643, 20.46], [0.438, 7.278, 13.972], [9.398, 2.332, 18.716], [7.887, 7.672, 24.362], [5.447, 4.176, 24.31], [5.491, 2.426, 22.353], [3.308, 4.253, 18.8], [1.493, 9.421, 23.94], [4.422, 4.207, 20.67], [9.946, 4.195, 20.585], [1.493, 5.922, 23.941], [4.079, 7.674, 22.84], [5.967, 7.454, 14.274], [8.337, 5.8, 14.526], [1.492, 2.423, 23.938], [0.197, 0.676, 24.312], [2.488, 2.504, 14.222], [9.33, 4.173, 22.838], [9.329, 7.675, 22.839], [0.196, 7.678, 24.314], [0.242, 2.427, 22.355], [9.534, 9.299, 18.769], [3.288, 1.033, 16.97], [8.219, 7.639, 18.931], [5.66, 6.044, 20.259], [2.965, 9.422, 22.55], [4.429, 6.083, 18.714], [8.58, 4.301, 18.81], [7.888, 0.672, 24.361], [7.199, 5.828, 18.997], [8.359, 0.456, 18.588], [1.994, 2.71, 19.186], [2.637, 7.67, 24.363], [2.964, 2.425, 22.549], [8.826, 10.673, 16.672], [8.214, 9.424, 22.55], [2.988, 0.58, 18.923], [2.639, 4.172, 24.364], [9.699, 6.077, 18.67], [9.328, 0.674, 22.837], [4.304, 0.7, 20.621], [5.706, 2.394, 20.28], [6.818, 0.738, 20.004], [4.078, 0.674, 22.838], [5.446, 0.678, 24.311], [0.244, 5.928, 22.356], [8.215, 2.424, 22.548], [5.446, 7.677, 24.314], [0.427, 9.443, 20.211], [0.243, 9.427, 22.354], [1.913, 5.595, 19.191], [9.516, 7.666, 20.716], [6.743, 5.922, 23.94], [5.493, 9.426, 22.356], [4.283, 9.37, 18.73], [6.847, 7.77, 20.474], [7.889, 4.172, 24.363], [0.292, 2.253, 20.22], [5.199, 5.561, 13.889], [2.524, 7.313, 17.054], [1.576, 7.754, 20.439], [1.835, 5.732, 15.96], [1.794, 9.5, 18.638], [2.42, 10.177, 12.745], [6.148, 3.115, 12.506], [1.925, 6.738, 12.652], [1.808, 0.501, 14.598], [8.86, 7.828, 14.054], [6.597, 9.802, 15.398], [6.097, 5.145, 15.892], [4.725, 2.436, 16.369], [8.43, 4.434, 16.852], [7.166, 3.625, 20.097], [5.841, 5.901, 11.7], [5.753, 8.128, 16.244], [6.994, 9.244, 18.456], [7.997, 4.1, 11.996], [4.725, 2.67, 18.527]]}, "run_times": ["melt and quench of 2 cells with the learned potential PET-MAD, 64 runs (164 atoms): 2,056 to 6,137 s each on 4 vCPUs (AMD EPYC, Intel Xeon).", "r²SCAN relaxation, 128 runs (164 atoms): 102 to 1,683 s each on 16 vCPUs (AMD EPYC, Intel Xeon).", "HSE06 single point, 4 runs (164 atoms): 392 to 1,036 s each on 16 vCPUs (AMD EPYC, Intel Xeon)."]}